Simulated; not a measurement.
{"formula": "Mg3NF3", "space_group": "Pm-3m", "property": "phonon spectrum", "method": {"name": "harmonic phonons by finite displacements in r²SCAN", "program": "The DFT code for the forces and phonopy 4.13 for the interpolation, with our own scripts for the force constants and sums", "known_error": "In our tests of r²SCAN on insulators without moments, the highest optical frequency at Γ, without any longitudinal shift, was typically 1.3% from the measured one (91 crystals) and the entropy at 298 K 1.2% (62), with nine in ten within about 6 and 4%, but one soft polar mode was 30% too low."}, "notes": ["The force constants are from frozen waves at 14 distinct wavevectors, on a superlattice that is at least 23 Å across.", "The LO–TO splitting is from Born charges and ε∞ found by perturbation theory with r²SCAN.", "The optical frequencies at Γ are without the shift of the longitudinal modes.", "The sums over the modes are given whether or not the crystal survives to each temperature, and leave out anharmonicity and thermal expansion.", "An instability between the calculated wavevectors could be missed, as could a weak one to a uniform strain.", "The Debye temperature is that of a Debye spectrum with the same mean frequency, and can lie far from the usual one, which rests on the sound waves.", "The dispersion's lines are in the reciprocal axes of the conventional cell, and run from Γ up to the wave that doubles the primitive cell. A point with * is interpolated, which is least sure for the lowest branches, and can make a real mode imaginary. At ζ = 0 the longitudinal modes have their shift for that direction.", "The remaining notes are on the crystal's structure and ground state.", "The gap in r²SCAN is typically 20 to 30% too narrow, by our tests."], "structure": {"cell": {"a": 4.205}, "sites": [["Mg", "3c", 0, 0.5, 0.5], ["N", "1b", 0.5, 0.5, 0.5], ["F", "3d", 0.5, 0, 0]], "relaxed_in": "r²SCAN", "starting_structure": "a measured one from the Crystallography Open Database"}, "values": {"has_imaginary_modes": false, "highest_frequency_cm-1": 707, "optical_frequencies_at_gamma_cm-1": [201, 201, 201, 218, 218, 218, 319, 319, 319, 323, 323, 323, 406, 406, 406, 598, 598, 598], "highest_longitudinal_frequency_at_gamma_cm-1": 707, "frequencies_at_zone_boundary_cm-1": {"M": [131, 187, 197, 228, 253, 253, 278, 278, 284, 312, 312, 329, 329, 336, 344, 349, 467, 540, 588, 612, 612], "R": [150, 150, 172, 172, 172, 271, 275, 275, 275, 286, 286, 286, 344, 344, 449, 449, 449, 567, 595, 595, 595], "X": [153, 153, 172, 172, 183, 269, 269, 289, 318, 318, 320, 320, 331, 331, 343, 378, 378, 514, 593, 593, 649]}, "dispersion_cm-1": {"(ζ, 0, 0)": {"ζ = 0": [0, 0, 0, 201, 201, 206, 218, 218, 218, 319, 319, 323, 323, 323, 401, 406, 406, 468, 598, 598, 707], "ζ = 1/8*": [53, 53, 83, 201, 201, 210, 222, 222, 228, 319, 319, 324, 324, 324, 402, 402, 406, 467, 598, 598, 701], "ζ = 1/4": [98, 98, 149, 196, 196, 228, 238, 238, 252, 319, 319, 326, 326, 326, 394, 394, 404, 475, 596, 596, 683], "ζ = 3/8*": [133, 133, 177, 184, 184, 259, 259, 275, 277, 318, 318, 324, 329, 329, 378, 384, 384, 500, 593, 593, 661], "ζ = 1/2": [153, 153, 172, 172, 183, 269, 269, 289, 318, 318, 320, 320, 331, 331, 343, 378, 378, 514, 593, 593, 649]}, "(ζ, ζ, 0)": {"ζ = 0": [0, 0, 0, 201, 201, 206, 218, 218, 218, 319, 319, 323, 323, 323, 401, 406, 406, 468, 598, 598, 707], "ζ = 1/8*": [71, 75, 114, 199, 205, 217, 220, 224, 246, 314, 320, 321, 324, 327, 399, 402, 412, 462, 597, 598, 699], "ζ = 1/4": [124, 142, 187, 198, 215, 224, 237, 242, 304, 315, 317, 321, 326, 331, 382, 388, 416, 475, 593, 601, 676], "ζ = 3/8*": [135, 186, 194, 218, 235, 248, 249, 278, 295, 305, 312, 324, 328, 357, 358, 366, 436, 515, 589, 608, 639], "ζ = 1/2": [131, 187, 197, 228, 253, 253, 278, 278, 284, 312, 312, 329, 329, 336, 344, 349, 467, 540, 588, 612, 612]}, "(ζ, ζ, ζ)": {"ζ = 0": [0, 0, 0, 201, 201, 206, 218, 218, 218, 319, 319, 323, 323, 323, 401, 406, 406, 468, 598, 598, 707], "ζ = 1/8": [84, 84, 140, 199, 199, 213, 233, 246, 246, 314, 314, 318, 328, 328, 399, 399, 417, 457, 597, 597, 697], "ζ = 1/4": [137, 137, 192, 192, 198, 218, 282, 282, 305, 314, 314, 314, 338, 338, 389, 389, 407, 475, 597, 597, 671], "ζ = 3/8": [150, 150, 180, 184, 184, 257, 274, 274, 291, 297, 297, 312, 353, 353, 419, 419, 425, 525, 597, 597, 631], "ζ = 1/2": [150, 150, 172, 172, 172, 271, 275, 275, 275, 286, 286, 286, 344, 344, 449, 449, 449, 567, 595, 595, 595]}}, "density_of_states": {"bin_width_cm-1": 40, "percent_of_modes": [0, 0, 1, 6, 11, 10, 7, 18, 13, 9, 4, 2, 3, 0, 6, 5, 2, 1]}, "mean_frequency_cm-1": 337, "mean_frequency_by_element_cm-1": {"Mg": 326, "N": 557, "F": 275}, "debye_temperature_of_the_mean_frequency_K": 647, "widest_gap_cm-1": 21, "branch_groups": [{"branches": 18, "range_cm-1": [0, 567], "kinetic_energy_percent": {"F": 49, "Mg": 47}}, {"branches": 3, "range_cm-1": [588, 707], "kinetic_energy_percent": {"N": 79, "Mg": 16}}], "zero_point_energy_meV_per_atom": 62.7, "vibrational_free_energy_meV_per_atom": {"50 K": 63, "100 K": 62, "200 K": 55, "298 K": 40, "600 K": -42, "1000 K": -208}, "vibrational_entropy_J_per_K_mol_atoms": {"50 K": 0.4, "100 K": 3.0, "200 K": 10.8, "298 K": 18.0, "600 K": 33.3, "1000 K": 45.6}, "isochoric_heat_capacity_J_per_K_mol_atoms": {"50 K": 1.4, "100 K": 7.0, "200 K": 15.8, "298 K": 19.8, "600 K": 23.4, "1000 K": 24.4}, "isochoric_specific_heat_at_298_K_J_per_g_K": 0.963, "mean_on_site_force_constant_N_per_m": {"Mg": 174, "N": 270, "F": 94}, "rms_displacement_along_one_axis_at_298_K_Å": {"Mg": 0.072, "N": 0.062, "F": 0.09}, "rms_displacement_along_one_axis_at_0_K_Å": {"Mg": 0.05, "N": 0.05, "F": 0.06}}, "ground_state": {"method": "r²SCAN", "program": "dft", "energy_above_hull_meV_per_atom": 0, "magnetic_order": "none"}, "notes_on_the_results": {"notes": ["The zone's boundary is listed only where a wave doubles the cell. The softest mode there has 69% of its kinetic energy on F and 31% on Mg. F moves furthest."]}, "run_times": {"this_property": ["r²SCAN single point, 30 runs: from 4 s (7 atoms, 128 k-points) to 29 s (28 atoms, 32 k-points) on 4 vCPUs (AMD EPYC), summing to 9.8 min.", "r²SCAN single point, 18 runs (56 atoms, 16 k-points): 16 to 23 s each on 16 vCPUs (AMD EPYC), summing to 5.6 min.", "r²SCAN DFPT permittivity and Born charges with their ground state (7 atoms, 128 k-points, further k-points of its own for the field's response): 8 s on 4 vCPUs (AMD EPYC).", "phonopy, phonon spectrum and thermal properties from given force constants (7 atoms): 2 s on 4 vCPUs (AMD EPYC).", "phonopy, phonon density of states from given force constants (7 atoms): 6 s on 4 vCPUs (AMD EPYC).", "phonopy, phonon dispersion from given force constants (7 atoms): 2 s on 4 vCPUs (AMD EPYC).", "Together these used 2.2 vCPU-hours."]}}